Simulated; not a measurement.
{"formula": "BaBiAs", "space_group": "P2_1/m", "property": "optical response and colour of a metal", "method": {"name": "r²SCAN+rVV10", "program": "dft", "known_error": "In our tests on 21 metals, its reflectance near 633 nm missed the measured one by 4 percentage points in the median, but by 19 to 28 in copper, TiN and AuAl₂, and in an earlier test by 38 in VN."}, "notes": ["The spectrum is that of independent particles, without local fields or spin–orbit coupling. The free electrons' damping isn't calculated, but taken as 0.1 eV. The transitions between bands are smeared by 0.1 eV, and their lifetimes, which would smooth peaks and dips, are left out.", "The lowest plasmon is taken as the first energy at which ε₁ rises through zero with an ε₂ under 2, or under 5 if that zero is sharp. The strongest peak of energy loss can lie far higher. Over 8 eV ε₁ often grazes zero, so the plasmon can be many eV wide, and another zero could have counted. Its energy hasn't been tested against measurement."], "structure": {"cell": {"a": 4.652, "b": 4.438, "c": 10.034, "beta": 102.46}, "sites": [["Ba", "2e", 0.0913, 0.25, 0.1942], ["Bi", "2e", 0.7194, 0.25, 0.4916], ["As", "2e", 0.471, 0.25, 0.936]], "relaxed_in": "r²SCAN+rVV10", "starting_structure": "a guess, made by putting other elements into another crystal's structure, and relaxing or resizing it with learned potentials"}, "values": {"unscreened_plasma_energy_of_free_electrons_eV": 3.16, "least_unscreened_plasma_energy_over_polarisations_eV": 0.84, "polarisation_of_plasmon_and_onset": "in the direction in which the crystal conducts best", "lowest_plasmon_eV": 11.41, "interband_onset_eV": null, "reflectance_percent": {"450 nm": 38, "550 nm": 53, "633 nm": 57, "650 nm": 58}, "permittivity_at_633_nm": {"ε1": -5.3, "ε2": 7.0}, "interband_ε2": {"0.5 eV": 33, "0.75 eV": 25, "1 eV": 26, "1.25 eV": 38, "1.5 eV": 17, "2 eV": 6.5, "3 eV": 7.1, "5 eV": 7.3}, "plasmonic_quality_−ε1/ε2_at_633_nm": 0.75, "colour_CIELAB": {"L*": 77, "a*": 0, "b*": 15, "C*": 15}, "sunlight_absorbed_by_an_opaque_piece_percent": 48, "daylight_through_a_10_nm_film_percent": 45, "width_of_hyperbolic_range_eV": 1.01, "absorption_of_a_small_sphere_in_water_um2_per_um3": {"400 to 700 nm": 23, "700 to 1350 nm": 2.9}, "mean_interband_ε2_from_800_to_2500_nm": 27}, "ground_state": {"method": "r²SCAN+rVV10", "program": "dft", "energy_above_hull_meV_per_atom": 1, "magnetic_order": "none"}, "notes_on_the_results": {"notes": ["A reflectance is a flat surface's at normal incidence, and the colour is that of its mirror reflection in daylight. They and ε are means over polarisations. The film is free-standing, and the sunlight is AM1.5G. The sphere is far smaller than the wavelength, and a value for a range is a mean over photon energy.", "The crystal is so anisotropic that the film is calculated from the whole tensor of ε, and not from its mean. The film's value is the daylight that passes through flat grains which are much wider than the wavelength, averaged over all their orientations, for unpolarised light that falls face on. A single crystal 10 nm thick would pass 33 to 58%, depending on its orientation. A film whose grains are far smaller than its thickness would pass 46%, by Bruggeman's effective medium. We haven't tested either model of the grains against a measured film, and grains of a size between them can give a value outside both.", "The free electrons' plasma energy is 3.16 eV (4.5 along b, 3.0 along a and 0.8 perpendicular to the ab plane). The plasmon is given for light polarised in the direction in which the crystal conducts best. With the transitions between bands, the lowest plasmon lies at 11.41 eV, where that polarisation's ε₁ rises through zero and ε₂, with the free electrons' part, is 0.54.", "Up to 8 eV, the mean ε₂ of the transitions between bands has local peaks of 39 at 1.2 eV and 8.3 at 3.8 eV. For light polarised in the direction in which the crystal conducts best, the ε₂ of the transitions between bands is already over 1 at 0.3 eV, the lowest energy that is looked at, so no onset is given. A clear window, in which it stays under 1 just above the plasmon, is looked for only where the plasmon lies under 5 eV.", "At 633 nm, by axis, ε is −13 + 9.3i along b, −11 + 9.7i along a and 8.8 + 2.1i perpendicular to the ab plane. Depending on the polarisation, the reflectance runs from 25 to 76%, a contrast of 50 points by the unrounded values.", "Between 0.5 and 5 eV, a small sphere of it in water absorbs with its most prominent peak at 2.52 eV, where its cross-section for each volume is 35 μm² per μm³ and ε is −3.1 + 4.3i for the polarisation that absorbs most. By 5 eV that cross-section has risen further, to 60. The sphere's plasmon needs ε₁ near −3.5 and a small ε₂.", "From 1.36 eV to 2.37 eV the crystal is hyperbolic: ε₁ is negative for one polarisation and positive for another, and in both larger in size than ε₂. The loss matters least at 1.92 eV, where ε is −14 + 9.9i along b and 8.7 + 2.2i perpendicular to the ab plane. Its lower end is set by the negative ε₁, and just beyond it ε is −34 + 34i along b. Its upper end is set by the negative ε₁, and just beyond it ε is −4.8 + 4.9i along a."]}, "run_times": {"this_property": ["r²SCAN+rVV10 single point with independent-particle optics (6 atoms, 300 k-points, 150-point k-mesh for the optics, 106 bands, k·p interpolation between the k-points): 2.1 min on 4 vCPUs (AMD EPYC)."]}}